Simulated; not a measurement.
{"formula": "GeAs2Te4", "space_group": "R-3m", "property": "point defect", "of": {"defect": "Te vacancy", "site": ["Te", "6c", 0, 0, 0.1295]}, "method": {"name": "DD-RSH-CAM supercell at one k-point, with the atoms held where r²SCAN+rVV10 left them after a search in PBEsol, and corrected for its size", "program": "VASP 6.6.1, with our DFT code for the band gap and the permittivities, and pydefect 0.10.1 for the correction", "known_error": "Seven anion vacancies' levels were 0.2 eV from measured ones on average."}, "notes": ["Those differ slightly, which adds to the error of any difference between the runs, and can by itself fail a check.", "The remaining notes are on the crystal's structure and ground state.", "The ground state's two gaps alone don't show whether spin–orbit coupling has inverted the bands.", "With spin–orbit coupling a gap in r²SCAN+rVV10 is usually too narrow, unless the bands are inverted, so it needn't be nearer the real one than the gap without."], "caution": "Some of these results are doubtful; see the notes after them.", "structure": {"cell": {"a": 4.094, "c": 39.769}, "sites": [["Ge", "3a", 0, 0, 0], ["As", "6c", 0, 0, 0.4237], ["Te", "6c", 0, 0, 0.1295], ["Te", "6c", 0, 0, 0.2896]], "relaxed_in": "r²SCAN+rVV10", "starting_structure": "a calculated one from the Materials Project"}, "values": {"host_band_gap_eV": 0.31, "stable_charges": [2, 0], "further_charges_may_be_stable": true, "transition_levels": [{"charges": "+2/0", "above_valence_band_eV": 0.29, "below_conduction_band_eV": 0.02}]}, "ground_state": {"method": "r²SCAN+rVV10", "program": "our DFT code", "energy_above_hull_meV_per_atom": 22, "magnetic_order": "none"}, "notes_on_the_results": {"notes": ["Charges from +2 to 0 were calculated, in a supercell of 49 atoms whose images lie 10.8 Å apart. There, at one mean-value k-point, away from Γ, VASP relaxed eight defect structures with PBEsol, and then, with r²SCAN+rVV10, the best at each charge that the defect held. A relaxation stops, often at its first step in the second functional, once it is predicted to gain under 4 meV more in the first or 8 meV in the second, and that gain is counted. One that runs out of steps may have up to 50 meV left. The size correction (after Kumagai and Oba) uses a static permittivity taken as 78 to over 200 by axis. In our DFT code's perturbation theory with r²SCAN a polar vibration is imaginary, at 68i cm⁻¹, perhaps only for want of k-points, and that vibration is taken as real and very soft. That functional gives this crystal a direct gap of only 0.49 eV, so the permittivity is a rough one, from a coarse k-mesh that avoids the points of high symmetry. Of two sites it is on the one that is lowest at a charge of +2, by 0.29 eV in PBEsol. Its other charges were started only there, and on another site its levels may differ.", "VASP then ran DD-RSH-CAM on three of the defect's structures and on the perfect cell, with the atoms held. Those are the states that were stable in r²SCAN or might become so, and the hybrid hasn't tested any other charge. The valence-band top is the perfect cell's highest level, moved by r²SCAN's step from its k-point to the true top, and the gap of 0.3 eV is DD-RSH-CAM's by our DFT code. These values leave out spin–orbit coupling, which narrows the ground state's gap by 0.15 eV. DD-RSH-CAM's share of exact exchange falls from 100% at short range to 2% at long range, which is the inverse of the crystal's electronic permittivity, and is half way between at 0.4 Å.", "As the Fermi level rises through the gap, the defect's charge goes from +2 to 0. (+2/0) lies 0.29 eV above the valence-band top and 0.02 eV below the conduction-band bottom. It takes more than one electron at once, but there the charge +1 lies 0.02 eV higher by a hydrogen-like estimate, so near that a negative U isn't shown. No negative state was found to be stable in the gap.", "Counting from the valence-band top, the study from r²SCAN+rVV10's energies, in HSE06's gap of 0.4 eV, has (+2/0) at 0.27 eV. That puts (+2/0) 0.17 eV below HSE06's conduction-band bottom.", "At a charge of +2, its 3 nearest As (at first 2.83 Å away) move about 0.25 Å outwards. At a charge of 0, its 3 nearest As (at first 2.83 Å away) move by up to 0.3 Å outwards and 0.3 Å inwards.", "No run was made at a negative charge, since the search stops where PBEsol shows no level of the defect's own for more electrons, so such a state isn't ruled out. That near the valence-band top, and at so high a charge, (+2/0) may not lie in the gap at all, given the error of the correction for the cell's size.", "The remaining notes are on the crystal's structure and ground state.", "In r²SCAN+rVV10, a gap as narrow as this crystal's is often half the real one, or less."]}, "run_times": {"this_property": ["Our DFT code, r²SCAN DFPT permittivity and Born charges with their ground state (7 atoms, 256 k-points, 484-point k-mesh for the density and further k-points of its own for the field's response): 11 min on 16 vCPUs (Intel Xeon).", "Our DFT code, RPA@r²SCAN dielectric matrix at one q-point with its ground state (7 atoms, 4 k-points, 803 empty bands, 150 eV screening cutoff): 12 s on 16 vCPUs (AMD EPYC).", "Our DFT code, DD-RSH-CAM single point (7 atoms, 100 k-points): 26 min on 16 vCPUs (AMD EPYC).", "Our DFT code, DD-RSH-CAM's screened stand-in single point with band energies, 4 runs (7 atoms, 100 k-points): from 37 min (bands at 12 k-points) to 57 min (bands at 11 k-points) on 16 vCPUs (AMD EPYC), summing to 3.2 h.", "Our DFT code, r²SCAN single point, 2 runs (7 atoms): 7 s (64 k-points) and 8 s (256 k-points) on 4 vCPUs (AMD EPYC).", "Our DFT code, r²SCAN single point with band energies, 6 runs (7 atoms): from 8 s (128 k-points, bands at 11 k-points) to 15 s (128 k-points, bands at 90 k-points) on 4 vCPUs, summing to 61 s.", "Our DFT code, HSE06 single point with band energies, 3 runs (7 atoms, 100 k-points): from 32 min (bands at 11 k-points) to 41 min (bands at 12 k-points) on 16 vCPUs (AMD EPYC), summing to 1.8 h.", "Our DFT code, r²SCAN DFPT permittivity and Born charges with their ground state (7 atoms, 49 k-points): 4.8 min on 4 vCPUs (AMD EPYC).", "Our DFT code, r²SCAN DFPT Γ-point phonons with their ground state (7 atoms, 49 k-points): 11 min on 4 vCPUs (AMD EPYC).", "pydefect, finite-size charge corrections, 9 runs: 2 s each on 4 vCPUs (AMD EPYC), summing to 18 s.", "Its runs, timed or not, include those on the perfect crystal, and the semilocal search for the defect's structures."]}}